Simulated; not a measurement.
{"formula": "MnTaO4", "space_group": "P-1", "property": "infrared spectrum", "method": {"name": "r²SCAN+U (U = 1.7 eV on Mn), from the harmonic vibrations at Γ and the Born charges, with those charges from Berry phases, and with the electronic permittivity in HSE06", "program": "dft", "known_error": "In our tests of r²SCAN on 200 measured infrared and Raman lines of 41 crystals, half of the frequencies were within 1.6% and nine in ten within 7%, soft ones worst, but no intensity was compared with a measurement; none of those tests was on a magnet."}, "notes": ["In our tests HSE06's electronic permittivity was 5% below the measured one in MnO, and 7 to 25% below PBEsol+U's in four oxides.", "By symmetry, the optical modes are 18Ag, seen in Raman spectra alone; and 15Au, seen in infrared spectra alone.", "Only a few kinds of bond are examined in naming a mode's motion, so it may also stretch others.", "The lines are at their harmonic, transverse frequencies. Stability away from Γ wasn't calculated. Intensities are areas, averaged over directions and for a mole of the formula as it's written. A relative one has the largest as 100, and is null where symmetry forbids the line. Only the main shares of the kinetic energy are given.", "The values leave out spin–orbit coupling.", "The remaining notes are on the crystal's structure and ground state.", "In our tests on oxides, the gap in r²SCAN with a U missed measured ones by 0.5 eV on average, and was about as often too wide as too narrow.", "r²SCAN+U can choose the wrong magnetic order, or give one to a crystal that really has none."], "caution": "Some of these results are doubtful; see the notes after them.", "values": {"infrared_active_lines": 15, "strongest_line_cm-1": 531, "its_intensity_km_per_mol": 1064, "total_intensity_km_per_mol": 7873, "highest_polar_longitudinal_frequency_cm-1": 866, "lines": [{"frequency_cm-1": 106, "symmetry": "Ag", "relative_intensity": null, "raman_active": true, "kinetic_energy": "Ta 90%"}, {"frequency_cm-1": 147, "symmetry": "Ag", "relative_intensity": null, "raman_active": true, "kinetic_energy": "Ta 76%, Mn 18%"}, {"frequency_cm-1": 158, "symmetry": "Ag", "relative_intensity": null, "raman_active": true, "kinetic_energy": "Ta 43%, Mn 42%, O 15%"}, {"frequency_cm-1": 172, "symmetry": "Au", "relative_intensity": 24, "raman_active": false, "kinetic_energy": "Mn 50%, Ta 27%, O 23%"}, {"frequency_cm-1": 197, "symmetry": "Au", "relative_intensity": 31, "raman_active": false, "kinetic_energy": "Mn 50%, O 31%, Ta 20%"}, {"frequency_cm-1": 211, "symmetry": "Ag", "relative_intensity": null, "raman_active": true, "kinetic_energy": "O 50%, Mn 34%, Ta 16%"}, {"frequency_cm-1": 223, "symmetry": "Ag", "relative_intensity": null, "raman_active": true, "kinetic_energy": "Mn 39%, Ta 36%, O 25%"}, {"frequency_cm-1": 232, "symmetry": "Au", "relative_intensity": 5, "raman_active": false, "kinetic_energy": "O 69%, Mn 19%"}, {"frequency_cm-1": 250, "symmetry": "Au", "relative_intensity": 42, "raman_active": false, "kinetic_energy": "O 84%"}, {"frequency_cm-1": 271, "symmetry": "Ag", "relative_intensity": null, "raman_active": true, "kinetic_energy": "O 57%, Mn 41%"}, {"frequency_cm-1": 277, "symmetry": "Au", "relative_intensity": 72, "raman_active": false, "kinetic_energy": "O 76%, Ta 17%"}, {"frequency_cm-1": 304, "symmetry": "Ag", "relative_intensity": null, "raman_active": true, "kinetic_energy": "O 79%, Mn 15%"}, {"frequency_cm-1": 320, "symmetry": "Au", "relative_intensity": 9, "raman_active": false, "kinetic_energy": "O 80%, Mn 17%"}, {"frequency_cm-1": 324, "symmetry": "Ag", "relative_intensity": null, "raman_active": true, "kinetic_energy": "O 90%"}, {"frequency_cm-1": 347, "symmetry": "Ag", "relative_intensity": null, "raman_active": true, "kinetic_energy": "O 63%, Mn 28%"}, {"frequency_cm-1": 356, "symmetry": "Au", "relative_intensity": 70, "raman_active": false, "kinetic_energy": "O 71%, Mn 27%"}, {"frequency_cm-1": 381, "symmetry": "Au", "relative_intensity": 19, "raman_active": false, "kinetic_energy": "O 57%, Mn 37%"}, {"frequency_cm-1": 412, "symmetry": "Ag", "relative_intensity": null, "raman_active": true, "kinetic_energy": "O 74%, Mn 22%", "motion": "stretches Mn–O"}, {"frequency_cm-1": 428, "symmetry": "Ag", "relative_intensity": null, "raman_active": true, "kinetic_energy": "O 75%, Mn 22%"}, {"frequency_cm-1": 430, "symmetry": "Au", "relative_intensity": 60, "raman_active": false, "kinetic_energy": "O 92%", "motion": "stretches Ta–O and Mn–O"}, {"frequency_cm-1": 433, "symmetry": "Ag", "relative_intensity": null, "raman_active": true, "kinetic_energy": "O 84%"}, {"frequency_cm-1": 464, "symmetry": "Au", "relative_intensity": 91, "raman_active": false, "kinetic_energy": "O 80%", "motion": "stretches Ta–O"}, {"frequency_cm-1": 479, "symmetry": "Ag", "relative_intensity": null, "raman_active": true, "kinetic_energy": "O 95%", "motion": "stretches Ta–O"}, {"frequency_cm-1": 510, "symmetry": "Au", "relative_intensity": 79, "raman_active": false, "kinetic_energy": "O 93%", "motion": "stretches Mn–O and Ta–O"}, {"frequency_cm-1": 517, "symmetry": "Ag", "relative_intensity": null, "raman_active": true, "kinetic_energy": "O 98%", "motion": "stretches Ta–O"}, {"frequency_cm-1": 531, "symmetry": "Au", "relative_intensity": 100, "raman_active": false, "kinetic_energy": "O 89%", "motion": "stretches Mn–O"}, {"frequency_cm-1": 597, "symmetry": "Au", "relative_intensity": 31, "raman_active": false, "kinetic_energy": "O 98%", "motion": "stretches Ta–O and Mn–O"}, {"frequency_cm-1": 614, "symmetry": "Ag", "relative_intensity": null, "raman_active": true, "kinetic_energy": "O 96%", "motion": "stretches Mn–O and Ta–O"}, {"frequency_cm-1": 623, "symmetry": "Au", "relative_intensity": 96, "raman_active": false, "kinetic_energy": "O 95%", "motion": "stretches Ta–O and Mn–O"}, {"frequency_cm-1": 638, "symmetry": "Ag", "relative_intensity": null, "raman_active": true, "kinetic_energy": "O 98%", "motion": "stretches Ta–O and Mn–O"}, {"frequency_cm-1": 672, "symmetry": "Ag", "relative_intensity": null, "raman_active": true, "kinetic_energy": "O 95%", "motion": "stretches Ta–O"}, {"frequency_cm-1": 788, "symmetry": "Au", "relative_intensity": 12, "raman_active": false, "kinetic_energy": "O 99%", "motion": "stretches Ta–O"}, {"frequency_cm-1": 812, "symmetry": "Ag", "relative_intensity": null, "raman_active": true, "kinetic_energy": "O 99%", "motion": "stretches Ta–O and Mn–O"}]}, "structure": {"cell": {"a": 4.668, "b": 5.002, "c": 5.707, "alpha": 87.1, "beta": 85.89, "gamma": 88.27}, "sites": [["Mn", "2i", 0.0005, 0.2466, 0.3441], ["Ta", "2i", 0.4879, 0.2529, 0.8309], ["O", "2i", 0.2267, 0.9168, 0.388], ["O", "2i", 0.2323, 0.4354, 0.6327], ["O", "2i", 0.2748, 0.4205, 0.1206], ["O", "2i", 0.2801, 0.933, 0.8966]], "relaxed_in": "r²SCAN+U (U = 1.7 eV on Mn)", "starting_structure": "a calculated one from the Materials Project"}, "ground_state": {"method": "r²SCAN+U", "program": "dft", "energy_above_hull_meV_per_atom": 0, "magnetic_order": "antiferromagnetic"}, "notes_on_the_results": {"notes": ["The second strongest line, at 623 cm⁻¹, is 96% as strong as the strongest, so a small error could make them change places.", "The Born charges, as means over directions and each element's atoms, are 3.79 for Mn, 6.69 for Ta and −2.62 for O. A line's dipole needn't follow from the mean Born charges, since their principal values run from −5.01 to −1.00 for O."]}, "run_times": {"this_property": ["r²SCAN+U finite-difference Γ-point phonons with their ground state (24 atoms, 100 k-points, spin-polarised): 18 min on 16 vCPUs (Intel Xeon).", "r²SCAN+U single point with Berry-phase polarisation, 37 runs (24 atoms, 6×6×6 k-mesh, spin-polarised): 54 s to 3.1 min each on 16 vCPUs (Intel Xeon), summing to 64 min.", "HSE06 single point (24 atoms, 36 k-points, spin-polarised): 9.9 min on 16 vCPUs (Intel Xeon).", "HSE06 DFPT permittivity and Born charges with their ground state (24 atoms, 36 k-points, further k-points of its own for the field's response, spin-polarised): 12 min on 32 vCPUs (Intel Xeon).", "Together these used 31 vCPU-hours."]}}